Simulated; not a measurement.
{"formula": "Si3N4", "space_group": "P6_3/m", "property": "point defect", "of": {"defect": "Mg on Si's site"}, "method": {"name": "HSE06 supercell at one k-point, with the atoms relaxed from where r²SCAN left them after a search in PBEsol, and corrected for its size, with r²SCAN's changes of energy in a larger supercell of 168 atoms", "program": "VASP 6.6.1, with our DFT code for the band gap and the permittivities, and pydefect 0.10.1 for the correction", "known_error": "This sort of defect wasn't checked systematically, but donors' levels deeper than 0.1 eV were 0.3 eV from measured ones on average, and anion vacancies' 0.5 eV; those tests had no larger supercell and no relaxation in the hybrid. This method failed a later check on impurities of many sorts, though it would have passed without the cases in Ge. It missed 11 of 52 measured levels, and we allowed at most a fifth. With each missed one put at a band edge, it was off by 17% of the gap on average, and a guess of mid-gap by 24%. That leaves out 54 more, which it hadn't settled or hadn't been run for. Of the 33 in hosts other than Ge it missed 2, and was off by 9%, against that guess's 24%."}, "notes": ["Each charge's spin was chosen at a k-point that splits degenerate levels, and in PBEsol unless another came close there, so a higher one may be the true one. Only the nearest neighbours are listed, so longer bonds may be left out.", "The remaining notes are on the crystal's structure and ground state.", "The gap in r²SCAN is typically 20 to 30% too narrow, by our tests."], "caution": "Some of these results are doubtful; see the notes after them.", "values": {"host_band_gap_eV": 5.77, "stable_charges": [0, -1, -2], "further_charges_may_be_stable": true, "transition_levels": [{"charges": "0/-1", "above_valence_band_eV": 0.67, "below_conduction_band_eV": 5.1}, {"charges": "-1/-2", "above_valence_band_eV": 1.45, "below_conduction_band_eV": 4.31}], "capture_of_a_carrier": {"charge_before": -1, "captures": "electron", "zero_phonon_line_eV": 4.31, "relaxation_energy_eV": 0.89, "mean_phonon_energy_meV": 92, "huang_rhys_factor": 9.7, "classical_barrier_to_nonradiative_capture_eV": 3.28, "emission_peak_if_radiative_eV": 3.42, "emission_width_at_300_K_eV": 0.69}}, "structure": {"cell": {"a": 7.606, "c": 2.906}, "sites": [["Si", "6h", 0.1755, 0.4061, 0.25], ["N", "2c", "1/3", "2/3", 0.25], ["N", "6h", 0.3303, 0.2991, 0.25]], "relaxed_in": "r²SCAN", "starting_structure": "a measured one from the Crystallography Open Database"}, "ground_state": {"method": "r²SCAN", "program": "our DFT code", "energy_above_hull_meV_per_atom": 0, "magnetic_order": "none"}, "notes_on_the_results": {"notes": ["Charges from 0 to −2 were calculated, in a supercell of 84 atoms whose images lie 9.6 Å apart. There, at one mean-value k-point, away from Γ, VASP relaxed 14 defect structures with PBEsol, and then, with r²SCAN, the best at each charge that the defect held. A relaxation stops, often at its first step in the second functional, once it is predicted to gain under 4 meV more in the first or 8 meV in the second, and that gain is counted. One that runs out of steps may have up to 50 meV left. The size correction (after Kumagai and Oba) uses a static permittivity of 7.7.", "VASP then relaxed the perfect cell and three of the defect's structures in HSE06, on the same lattice. The perfect cell's atoms hardly moved. The valence-band top is the perfect cell's highest level, moved by r²SCAN's step from its k-point to the true top, and the gap of 5.8 eV is HSE06's by our DFT code.", "With r²SCAN, VASP also relaxed the states that are stable or nearly so in a larger supercell, of 168 atoms whose images lie 13.2 Å apart, and corrected them likewise. That changed their energies by −0.11 eV at 0, 0.00 eV at −1 and 0.00 eV at −2. HSE06 wasn't run in that cell, and its energies at those charges are given the same changes. A still larger cell might move a level by up to as much again, either way.", "As the Fermi level rises through the gap, the defect's charge goes from 0 to −1, then −2. (0/−1) lies 0.67 eV above the valence-band top and 5.10 eV below the conduction-band bottom. (−1/−2) lies 1.45 eV above the valence-band top and 4.31 eV below the conduction-band bottom. No positive state was found to be stable in the gap.", "Counting from the valence-band top, the study from r²SCAN's energies, in the same gap, has (0/−1) at 0.95 eV; (−1/−2) at 1.62 eV. Not all of that study's levels are settled.", "At a charge of −2, it has 4 N at 1.94 Å, where Si had 4 N at 1.73 Å. At a charge of −1, with one unpaired electron and 67% of the atoms' spin on one N, it has 4 N at 1.92 to 2.01 Å, where Si had 4 N at 1.73 Å. At a charge of 0, with two unpaired electrons and 66% of the atoms' spin on two N, it has 4 N at 1.91 to 2.01 Å, where Si had 4 N at 1.73 Å.", "The defect's own relaxation in HSE06 gained 0.13 eV at 0, 0.01 eV at −1 and 0.00 eV at −2.", "At a charge of −1 the defect can capture an electron from the conduction-band bottom, which frees 4.31 eV. The atoms then move, by 1.1 amu^½ Å in mass-weighted distance, and give 0.89 eV to phonons, so the emission peaks at 3.42 eV. Of that relaxation, 0.25 eV is the correction for the cell's size, mostly for the ions' polarisation beyond it. The motion and its forces are only those within the cell. By the forces that set off that motion, the phonons' mean energy is 92 meV, and so the Huang–Rhys factor is 9.7. That makes the band 0.67 eV wide at half its height in the cold, and 0.69 eV at 300 K. The two states' parabolas cross 3.3 eV up, which is the classical barrier to capture without light. Any error in HSE06's gap passes into these energies. Stiff modes rule the phonons' mean energy, so the Huang–Rhys factor is a lower bound. In our one test, HSE06 put the emission of C in GaN 0.6 eV too low.", "No run was made at a positive charge, since the search stops where PBEsol shows no level of the defect's own for more holes, so such a state isn't ruled out.", "HSE06 often makes so wide a gap too narrow, by a few tenths of an eV or, in the widest, by over 2 eV, so levels may lie further from one edge or both than is given, and one just inside the true gap may be missed.", "The functionals r²SCAN, HSE06 and DD-RSH-CAM agree that this defect can turn negative (an acceptor level), and that it is stable at a charge of 0, −1 and −2. A level counts here however deep it is, and needn't dope the crystal. Further charges may be stable in each. Of the levels that can be compared, (0/−1) differs most: HSE06 and DD-RSH-CAM put it 12% and 21% of the way up their gaps, and differ by 9% of the gap. Levels that aren't settled in r²SCAN are left out of this comparison, and the functionals may differ more on those. These results aren't independent: each hybrid starts from r²SCAN's structures and spins and tries no other charge, and r²SCAN takes HSE06's band edges.", "Across a series of dopants on Si's site in this crystal, r²SCAN, HSE06 and DD-RSH-CAM mostly agree on the trend of the levels that all three give as values. Among 17 dopants, 121 pairs of those levels have the same charges and lie at least 5% of the gap apart in some functional, and all three put 120 of these pairs in the same order. That leaves out any level that one of them doesn't settle, on which they may agree less. On whether a dopant can turn positive, negative, both or neither anywhere in the gap, they agree for 11 of the 12 whose stable charges all three give."]}, "run_times": {"this_property": ["Our DFT code, r²SCAN single point (14 atoms, 72 k-points): 5 s on 4 vCPUs (AMD EPYC).", "Our DFT code, HSE06 single point with band energies (14 atoms, 63 k-points, bands at 6 k-points): 34 s on 16 vCPUs (AMD EPYC).", "Our DFT code, r²SCAN single point with band energies (14 atoms, 160 k-points, bands at 4 k-points): 6 s on 4 vCPUs (AMD EPYC).", "Our DFT code, r²SCAN DFPT Γ-point phonons, permittivity and Born charges with their ground state (14 atoms, 72 k-points, further k-points of its own for the field's response): 18 s on 16 vCPUs (AMD EPYC).", "pydefect, finite-size charge corrections, 13 runs: 2 to 4 s each on 4 vCPUs (AMD EPYC), summing to 38 s.", "Its runs, timed or not, include those on the perfect crystal, and the semilocal search for the defect's structures."]}}